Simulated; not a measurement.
{"formula": "Rb2NaAlF6", "space_group": "Fm-3m", "property": "Raman spectrum", "method": {"name": "harmonic modes at Γ, from force constants, Born charges and Raman tensors by perturbation theory in r²SCAN, with Placzek's formula for a powder's areas at 532 nm and 300 K, off resonance", "program": "The DFT code, with our own scripts for the modes, their symmetries and their areas", "known_error": "In our tests on 40 insulators, half of 110 measured Raman lines were met within 1.4%, and nine in ten within 7%; the line of largest area was the one that is measured strongest in 8 of 10 crystals (whose spectra we took from memory), and no efficiency was set against a measured one."}, "notes": ["Strongest means of largest area. Widths aren't calculated, and a narrow line may stand taller.", "Only a few kinds of bond are examined in naming a mode's motion, so it may also stretch others.", "The remaining notes are on the crystal's structure and ground state.", "The gap of a halide in r²SCAN is typically 25 to 35% too narrow, by our tests."], "values": {"lines_allowed_by_symmetry": 4, "strongest_line_cm-1": 531, "strongest_line_percent_of_area": 60, "strongest_line_efficiency_1e-9_per_cm_per_sr": 5.5, "total_efficiency_1e-9_per_cm_per_sr": 9.2, "lines": [{"frequency_cm-1": 103, "symmetry": "T2g", "area_percent_of_strongest": 39, "kinetic_energy_and_motion": "Rb 100%"}, {"frequency_cm-1": 319, "symmetry": "T2g", "area_percent_of_strongest": 27, "kinetic_energy_and_motion": "F 100%; bends AlF₆ groups"}, {"frequency_cm-1": 368, "symmetry": "Eg", "area_percent_of_strongest": "<1", "kinetic_energy_and_motion": "F 100%; stretches Al–F antisymmetrically"}, {"frequency_cm-1": 531, "symmetry": "A1g", "area_percent_of_strongest": 100, "kinetic_energy_and_motion": "F 100%; stretches Al–F symmetrically"}], "optical_modes_by_where_symmetry_allows_them": {"Raman": "A1g + Eg + 2T2g", "infrared": "4T1u", "neither Raman nor infrared": "T1g + T2u"}, "mean_electronic_permittivity": 2.04}, "structure": {"cell": {"a": 8.271}, "sites": [["Rb", "8c", 0.25, 0.25, 0.25], ["Na", "4a", 0, 0, 0], ["Al", "4b", 0.5, 0.5, 0.5], ["F", "24e", 0.2794, 0, 0]], "relaxed_in": "r²SCAN", "starting_structure": "a calculated one from the Materials Project"}, "ground_state": {"method": "r²SCAN", "program": "dft", "energy_above_hull_meV_per_atom": 0, "magnetic_order": "none"}, "notes_on_the_results": {"notes": ["In the vibration at 531 cm⁻¹, with the largest move of an atom taken as 0.1 Å, the first-order changes of length include +0.10 Å for Al–F (1.82 Å long) and −0.10 Å for Na–F (2.31 Å long).", "A separate calculation of its harmonic spectrum, by frozen waves, found no imaginary mode at its own wavevectors."]}, "run_times": {"this_property": ["r²SCAN DFPT Γ-point phonons, permittivity and Born charges with their ground state (10 atoms, 4×4×4 k-mesh, further k-points of its own for the field's response): 37 s on 4 vCPUs (Intel Xeon).", "r²SCAN DFPT Raman tensors and χ⁽²⁾ with their ground state (10 atoms, 3×3×3 k-mesh, 4×4×4 k-mesh for the density and further k-points of its own for the field's response): 31 s on 16 vCPUs (Intel Xeon).", "Together these used 11 vCPU-minutes."]}}